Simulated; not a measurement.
{"material": "amorphous SiO₂/largely crystalline HfO₂ with an oxide layer of Hg, at 10.9×10¹⁴ cations/cm²", "family": "thinner and thicker dipole layers between amorphous silica and largely crystalline hafnia", "design": {"dopant": "Hg", "codopant": null, "share": 50, "cations": 12}, "added_cations_1e14_per_cm2": {"Hg": 10.88}, "method": "Learned potentials made this structure. NEP89 quenched the two films, and PET-MAD relaxed them, and then, with every mass set to 25 u, melted the middle of the stack at 5000 K, held it at 3200 K for 4.5 ps, cooled it to 1400 K in 9 ps and then to 100 K, and relaxed it. r²SCAN at 500 eV (PAW, Γ point, dipole correction) then relaxed it for up to 12 steps, towards 0.12 eV/Å. Atoms tagged 0 stayed where the potentials put them, and those tagged 2 moved as one body. The undoped stacks' and crystalline oxides' values were calculated beforehand in the DFT code, with the same PAW files. A threshold shift is the vacuum step of a blank, which is the same stack with a layer of HfO₂, less this stack's. The blank's layer has as many cations as this one. What HSE06 adds to the blank is taken from a blank with eight. No cell was tested for whether bonds still join the silica to the hafnia.", "check_against_measurements": "At this dose the method failed its check. With La, Al and Y, mean shifts from the blank were 0.37 V off, where predicting no shift gives 0.29, though the three came out in the measured order. From the stack with no layer, which wasn't the check's zero, they were 0.20 V off. The measured values were interpolated or scaled from other doses, and the other elements and quantities are unchecked at this one. No measured shift was compared for Hg.", "limits": "There is no silicon channel, gate metal or fixed charge, and the layer was put at the interface by hand. The potentials have no explicit long-range electrostatics. PET-MAD's energies favour large dipoles more than r²SCAN's do, so it probably exaggerates differences between layers. The slab's free faces can set its gap. The melt's height is fixed by an assumed volume for each oxide, which the added thickness mostly repeats.", "note": "This is one small glass. Its step scatters from glass to glass by 0.6 to 1.2 V, depending on the layer, so only the mean of many is a prediction. A state's shares are as the DFT code divides it among the atoms, and another division would give other shares.", "zero_of_the_shifts": "The blank only adds HfO₂ to HfO₂, which should shift nothing, yet its vacuum step lies 0.41 ± 0.05 V from that of the stack with no layer, for an unknown cause. So the zero of these shifts is unsure by about that much, and those from the blank were mostly more negative than the measured ones.", "r2SCAN": {"vacuum_step_hafnia_less_silica_eV": -0.759, "slab_gap_eV": 1.392, "highest_filled_state_shares": {"Si": 0.0, "O": 0.94, "Hf": 0.05, "Hg": 0.01}, "lowest_empty_state_shares": {"Si": 0.0, "O": 0.47, "Hf": 0.04, "Hg": 0.49}, "threshold_shift_V": -1.356, "largest_force_left_eV_per_angstrom": 0.747, "dopants": {"Hg": {"effective_coordination_number": 2.65, "oxygen_bond_angstrom": 2.112, "share_of_its_oxygens_on_Si": 0.32, "share_of_its_oxygens_on_Hf": 0.68}}, "Si_O_Si_bridges": 44, "oxygens_on_one_Si": 8, "O_O_bonds": 0}, "structure_from_the_learned_potentials": {"cell_angstrom": [10.5, 10.5, 31.0], "elements": "Si O Si O Si O Si Si O O O Si O Si O O O Si O O O O Si O Si O O O O Si O O O O O O Si Si Si Si Si O O O O O Si O O O O O O O O O Si O O O Si Si O O O Si O Si O O Si Si O O Hf Hf O O Hf O Hf O O O O Hf Hf O Hf O Hf O O Hf O O O O O Hf O Hf O O O O Hf O O O O Hf O O Hf O O Hf Hf O O Hf O Hf Hf O Hf O O O Hf O O O Hf O O O O O O Hf Hf O Hg O O Hg O O Hg O O Hg O Hg Hg Hg Hg O Hg O Hg O Hg O O Hg", "tags": "010100001111110111111101100110010010111010000111100000100001010011010010121221122121122112221112211121211111221211112211122212121221221222121222111111111111111111111111", "positions_angstrom": [[3.743, 9.258, 7.567], [6.061, 2.753, 11.101], [0.996, 9.025, 6.726], [3.546, 2.147, 11.12], [5.669, 6.847, 7.733], [3.729, 0.395, 7.781], [1.188, 6.043, 6.406], [9.689, 3.949, 6.175], [8.867, 9.292, 12.856], [0.556, 6.322, 12.294], [7.859, 3.584, 12.751], [8.712, 1.423, 9.604], [3.136, 7.563, 12.389], [0.761, 4.807, 11.766], [6.398, 7.084, 9.158], [4.862, 10.43, 14.09], [9.344, 3.555, 14.955], [9.228, 3.057, 13.433], [0.328, 4.662, 10.214], [8.963, 0.379, 10.802], [2.327, 1.443, 18.22], [2.602, 0.564, 12.949], [3.985, 4.706, 6.528], [6.949, 0.541, 12.538], [3.222, 0.588, 11.435], [5.349, 4.508, 5.602], [6.988, 3.467, 7.436], [8.608, 2.891, 10.305], [4.62, 10.24, 11.492], [10.188, 5.199, 8.841], [9.614, 4.097, 7.802], [9.316, 1.434, 13.244], [8.946, 6.193, 9.125], [3.477, 3.138, 6.766], [1.159, 8.253, 10.816], [4.702, 2.614, 8.848], [5.678, 10.058, 12.725], [7.852, 8.017, 12.741], [4.657, 3.078, 10.366], [4.295, 1.884, 7.463], [7.429, 3.584, 11.2], [2.595, 9.152, 6.418], [4.532, 5.652, 7.778], [8.241, 4.316, 5.47], [0.747, 9.041, 8.336], [4.481, 4.636, 10.234], [1.494, 7.686, 12.325], [7.996, 7.505, 11.204], [10.461, 3.737, 12.652], [8.18, 1.117, 6.431], [0.695, 7.567, 6.059], [9.844, 1.242, 8.441], [0.072, 10.287, 6.238], [0.232, 5.026, 5.589], [2.175, 0.046, 10.323], [2.716, 5.594, 6.003], [6.854, 4.629, 6.284], [5.634, 1.477, 6.651], [7.288, 1.22, 8.842], [2.7, 10.268, 15.579], [9.772, 1.103, 6.789], [8.552, 0.296, 12.384], [5.046, 8.304, 7.231], [3.22, 8.6, 8.96], [7.2, 5.087, 10.705], [7.641, 6.479, 10.034], [6.85, 6.189, 6.794], [1.787, 9.114, 9.618], [0.929, 5.877, 8.017], [10.278, 2.436, 5.991], [3.396, 0.606, 14.397], [7.044, 1.832, 7.346], [2.138, 3.495, 20.446], [2.89, 3.021, 23.518], [5.764, 10.053, 21.403], [1.641, 6.513, 25.104], [5.744, 4.768, 25.528], [0.233, 8.648, 17.008], [3.283, 1.722, 20.081], [0.494, 4.764, 25.53], [1.642, 3.015, 25.104], [4.396, 1.301, 21.835], [8.139, 3.015, 23.518], [7.819, 9.584, 15.69], [10.188, 4.65, 21.825], [9.553, 8.263, 24.0], [6.891, 3.016, 25.105], [2.368, 8.587, 18.23], [0.492, 2.754, 21.431], [0.497, 8.264, 25.524], [4.304, 8.267, 24.0], [5.418, 10.017, 23.714], [9.561, 10.104, 19.359], [0.225, 6.512, 21.306], [8.047, 8.193, 18.161], [0.496, 1.266, 25.527], [8.138, 6.518, 23.517], [4.541, 7.354, 16.185], [9.989, 2.6, 19.746], [1.052, 6.758, 17.84], [2.937, 4.769, 25.476], [6.32, 6.34, 21.548], [0.167, 6.512, 23.714], [5.179, 6.297, 19.828], [10.447, 0.717, 16.815], [7.076, 4.583, 21.871], [1.59, 10.244, 17.226], [1.68, 1.01, 21.08], [0.169, 3.016, 23.714], [2.888, 10.015, 23.516], [4.562, 4.839, 21.906], [9.554, 4.764, 24.001], [6.903, 1.239, 21.721], [7.318, 2.834, 19.812], [8.499, 1.196, 20.247], [4.521, 0.067, 19.547], [8.188, 1.269, 25.476], [1.64, 10.014, 25.101], [9.018, 9.7, 17.283], [9.616, 1.339, 21.916], [9.832, 8.214, 21.838], [9.554, 1.266, 24.0], [5.746, 1.266, 25.529], [6.89, 6.516, 25.103], [6.002, 3.045, 21.401], [2.938, 8.266, 25.475], [8.487, 8.394, 20.092], [2.938, 1.267, 25.469], [6.866, 8.314, 21.607], [8.185, 4.767, 25.473], [4.304, 4.767, 24.001], [7.87, 1.112, 17.724], [8.189, 8.266, 25.476], [8.138, 10.017, 23.519], [3.416, 5.105, 20.183], [5.418, 3.016, 23.716], [2.889, 6.516, 23.517], [5.747, 8.268, 25.527], [4.263, 8.566, 21.783], [0.165, 10.015, 23.714], [10.362, 7.156, 19.452], [4.306, 1.266, 23.998], [6.892, 10.016, 25.105], [5.417, 6.518, 23.713], [4.242, 7.763, 18.654], [8.035, 6.402, 20.389], [1.089, 6.321, 15.859], [8.543, 2.413, 16.359], [4.611, 3.24, 19.83], [3.521, 2.144, 14.913], [2.853, 7.74, 14.997], [2.132, 6.448, 20.971], [6.285, 8.555, 12.852], [9.888, 6.713, 14.848], [2.668, 5.687, 18.381], [6.575, 5.21, 17.141], [6.203, 8.453, 15.876], [2.865, 3.404, 13.554], [2.32, 9.455, 21.354], [7.166, 10.057, 19.938], [1.045, 3.142, 17.906], [1.197, 8.404, 13.722], [8.61, 4.619, 19.225], [2.318, 4.486, 12.008], [5.929, 0.774, 18.24], [8.123, 6.912, 13.861], [10.446, 4.878, 17.928], [3.999, 6.203, 11.262]]}, "structure_after_r2SCAN": {"cell_angstrom": [10.5, 10.5, 31.0], "elements": "Si O Si O Si O Si Si O O O Si O Si O O O Si O O O O Si O Si O O O O Si O O O O O O Si Si Si Si Si O O O O O Si O O O O O O O O O Si O O O Si Si O O O Si O Si O O Si Si O O Hf Hf O O Hf O Hf O O O O Hf Hf O Hf O Hf O O Hf O O O O O Hf O Hf O O O O Hf O O O O Hf O O Hf O O Hf Hf O O Hf O Hf Hf O Hf O O O Hf O O O Hf O O O O O O Hf Hf O Hg O O Hg O O Hg O O Hg O Hg Hg Hg Hg O Hg O Hg O Hg O O Hg", "tags": "010100001111110111111101100110010010111010000111100000100001010011010010121221122121122112221112211121211111221211112211122212121221221222121222111111111111111111111111", "positions_angstrom": [[3.743, 9.258, 7.567], [5.976, 2.791, 11.108], [0.996, 9.025, 6.726], [3.443, 2.188, 11.099], [5.669, 6.847, 7.733], [3.729, 0.395, 7.781], [1.188, 6.043, 6.406], [9.689, 3.949, 6.175], [8.697, 9.265, 12.884], [0.416, 6.291, 12.232], [7.761, 3.578, 12.76], [8.702, 1.409, 9.608], [3.001, 7.464, 12.518], [0.663, 4.758, 11.789], [6.398, 7.084, 9.158], [4.675, 10.33, 14.018], [9.157, 3.382, 14.994], [9.106, 3.0, 13.436], [0.309, 4.607, 10.214], [8.888, 0.335, 10.797], [1.64, 1.223, 18.011], [2.448, 0.548, 12.88], [3.985, 4.706, 6.528], [6.811, 0.528, 12.5], [3.1, 0.63, 11.377], [5.349, 4.508, 5.602], [6.988, 3.467, 7.436], [8.56, 2.86, 10.343], [4.489, 10.275, 11.416], [10.188, 5.199, 8.841], [9.614, 4.097, 7.802], [9.194, 1.388, 13.22], [8.946, 6.193, 9.125], [3.477, 3.138, 6.766], [1.179, 8.251, 10.823], [4.702, 2.614, 8.848], [5.53, 10.047, 12.644], [7.675, 8.009, 12.68], [4.584, 3.097, 10.356], [4.295, 1.884, 7.463], [7.367, 3.58, 11.196], [2.595, 9.152, 6.418], [4.532, 5.652, 7.778], [8.241, 4.316, 5.47], [0.747, 9.041, 8.336], [4.366, 4.654, 10.228], [1.368, 7.638, 12.333], [7.983, 7.524, 11.167], [10.358, 3.698, 12.696], [8.18, 1.117, 6.431], [0.695, 7.567, 6.059], [9.844, 1.242, 8.441], [0.072, 10.287, 6.238], [0.232, 5.026, 5.589], [2.08, 0.085, 10.252], [2.716, 5.594, 6.003], [6.854, 4.629, 6.284], [5.634, 1.477, 6.651], [7.288, 1.22, 8.842], [2.44, 10.123, 15.486], [9.772, 1.103, 6.789], [8.418, 0.258, 12.36], [5.046, 8.304, 7.231], [3.22, 8.6, 8.96], [7.185, 5.087, 10.695], [7.633, 6.472, 10.018], [6.85, 6.189, 6.794], [1.778, 9.111, 9.608], [0.929, 5.877, 8.017], [10.278, 2.436, 5.991], [3.198, 0.483, 14.346], [7.044, 1.832, 7.346], [1.391, 3.288, 20.233], [2.026, 2.831, 23.322], [5.052, 9.851, 21.253], [0.778, 6.322, 24.908], [4.881, 4.577, 25.332], [-0.378, 8.42, 16.824], [2.554, 1.498, 19.9], [-0.369, 4.573, 25.335], [0.778, 2.825, 24.908], [3.654, 1.107, 21.637], [7.276, 2.824, 23.322], [7.305, 9.504, 15.476], [9.473, 4.494, 21.589], [8.689, 8.073, 23.804], [6.028, 2.825, 24.909], [1.605, 8.508, 18.183], [-0.247, 2.545, 21.27], [-0.367, 8.073, 25.328], [3.44, 8.077, 23.804], [4.555, 9.826, 23.519], [8.834, 9.849, 19.166], [-0.328, 6.323, 21.265], [7.439, 7.942, 17.929], [-0.367, 1.075, 25.331], [7.275, 6.328, 23.322], [4.191, 7.179, 16.291], [9.282, 2.378, 19.542], [0.364, 6.575, 17.74], [2.074, 4.578, 25.28], [5.536, 6.133, 21.468], [-0.696, 6.321, 23.519], [4.437, 6.116, 19.621], [9.869, 0.473, 16.564], [6.375, 4.412, 21.63], [1.061, 10.058, 16.943], [0.939, 0.849, 20.908], [-0.694, 2.825, 23.518], [2.024, 9.824, 23.32], [3.843, 4.682, 21.69], [8.69, 4.573, 23.805], [6.174, 1.054, 21.471], [6.58, 2.684, 19.613], [7.756, 1.013, 20.029], [3.846, -0.099, 19.335], [7.325, 1.078, 25.28], [0.776, 9.823, 24.905], [8.481, 9.553, 17.095], [8.845, 1.155, 21.702], [9.05, 7.985, 21.66], [8.69, 1.076, 23.804], [4.882, 1.075, 25.334], [6.026, 6.326, 24.907], [5.263, 2.858, 21.228], [2.075, 8.075, 25.279], [7.803, 8.176, 20.006], [2.074, 1.077, 25.273], [6.13, 8.095, 21.45], [7.322, 4.576, 25.277], [3.44, 4.576, 23.805], [7.252, 0.96, 17.562], [7.325, 8.076, 25.28], [7.274, 9.827, 23.323], [2.684, 4.831, 19.948], [4.554, 2.826, 23.52], [2.025, 6.326, 23.322], [4.883, 8.078, 25.331], [3.48, 8.411, 21.558], [-0.698, 9.824, 23.518], [9.635, 6.89, 19.415], [3.442, 1.075, 23.803], [6.028, 9.826, 24.909], [4.554, 6.327, 23.517], [3.348, 7.807, 18.963], [7.035, 6.233, 19.966], [0.678, 6.089, 15.798], [8.122, 2.233, 16.243], [3.883, 3.022, 19.648], [3.372, 1.988, 14.939], [2.48, 7.477, 15.063], [1.524, 6.252, 20.755], [6.107, 8.534, 12.69], [9.538, 6.5, 14.728], [2.044, 5.574, 18.188], [5.938, 6.396, 17.953], [5.68, 8.399, 15.671], [2.76, 3.326, 13.62], [1.475, 9.286, 21.19], [6.453, 9.806, 19.751], [0.413, 2.971, 17.704], [0.975, 8.329, 13.727], [8.045, 4.362, 19.144], [2.218, 4.476, 12.116], [5.271, 0.601, 18.015], [7.803, 6.866, 13.783], [9.79, 4.718, 17.776], [3.858, 6.187, 11.286]]}, "run_times": ["melt and quench of 2 cells with the learned potential PET-MAD, 64 runs (168 atoms): 2,185 to 7,542 s each on 4 vCPUs (AMD EPYC, Intel Xeon).", "r²SCAN relaxation, 117 runs (168 atoms): 182 to 1,627 s each on 16 vCPUs (AMD EPYC, Intel Xeon).", "HSE06 single point, 3 runs (168 atoms): 560 to 1,955 s each on 16 vCPUs (AMD EPYC, Intel Xeon)."]}